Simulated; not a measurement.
{"formula": "HfZr2NiPd3As4", "space_group": "Pm", "property": "band gap", "method": {"name": "HSE06, without phonons or spin–orbit coupling, but for the values that name the coupling", "program": "dft", "known_error": "In our tests HSE06 closed several narrow gaps, of up to 0.3 eV, and an optical one of 0.75 eV. A zero can also be false where the real crystal has a lower symmetry."}, "structure": {"cell": {"a": 6.589, "b": 3.893, "c": 7.588, "beta": 90.34}, "sites": [["Hf", "1a", 0, 0, 0], ["Zr", "1a", 0.4948, 0, 0.8701], ["Zr", "1b", 0.9251, 0.5, 0.3791], ["Ni", "1b", 0.8318, 0.5, 0.7486], ["Pd", "1a", 0.0872, 0, 0.6306], ["Pd", "1a", 0.6108, 0, 0.2558], ["Pd", "1b", 0.3108, 0.5, 0.132], ["As", "1a", 0.2128, 0, 0.3185], ["As", "1a", 0.6992, 0, 0.5769], ["As", "1b", 0.2132, 0.5, 0.8067], ["As", "1b", 0.7172, 0.5, 0.0504]], "relaxed_in": "r²SCAN", "starting_structure": "a calculated one from the Open Quantum Materials Database"}, "values": {"band_gap_eV": 0.0, "band_gap_with_spin_orbit_eV": 0.0}, "ground_state": {"method": "r²SCAN", "program": "dft", "energy_above_hull_meV_per_atom": 19, "band_gap_eV": 0.0, "band_gap_with_spin_orbit_eV": 0.0, "magnetic_order": "none"}, "notes_on_the_results": {"notes": ["The valence and conduction bands overlap, by at least 0.53 eV.", "When HSE06 is made self-consistent with spin–orbit coupling, any gap is still under 0.05 eV."]}, "run_times": {"this_property": ["HSE06 single point with band energies (11 atoms, 72 k-points, bands at 14 k-points): 75 s on 16 vCPUs (Intel Xeon).", "HSE06+SOC single point with band energies (11 atoms, 72 k-points, bands at 3 k-points): 4.7 min on 32 vCPUs (Intel Xeon).", "Together these used 2.8 vCPU-hours."]}}